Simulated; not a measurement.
{"formula": "CsYCdSe3", "space_group": "Cmcm", "property": "the band gap as a Kohn–Sham gap plus an explicit derivative discontinuity", "method": {"name": "the GLLB-SC potential, starting from the crystal as relaxed in r²SCAN+rVV10", "program": "GPAW 26.7.0", "run_in": "GLLB-SC", "in_general": "Kuisma and colleagues' potential (2010) models exact exchange, and jumps when an electron is added. It runs self-consistently on the ground state's structure, in any antiferromagnetic order, without spin–orbit coupling. Against measured gaps (Tran and Blaha's list, 2017), at measured cells, ours err by 0.35 eV without bias for 29 common s–p semiconductors. They average 0.8 eV too high for 19 wide-gap insulators, and 0.9 too low for four copper(I) compounds. GPAW gives the levels and the discontinuity, and our own scripts find the band edges. Any check in JDFTx uses pseudopotentials from an atomic solver of our own, since it can't read GPAW's files."}, "structure": {"cell": {"a": 4.247, "b": 15.82, "c": 11.094}, "sites": [["Cs", "4c", 0, 0.2571, 0.25], ["Y", "4a", 0, 0, 0], ["Cd", "4c", 0, 0.5431, 0.25], ["Se", "4c", 0, 0.9407, 0.25], ["Se", "8f", 0, 0.379, 0.5444]], "relaxed_in": "r²SCAN+rVV10", "starting_structure": "a measured one from the Crystallography Open Database"}, "values": {"band_gap_in_GLLB-SC_in_eV": 3.81, "excess_of_the_least_direct_gap_over_the_band_gap_in_GLLB-SC_in_eV": 0}, "notes_on_the_results": {"notes": ["Band gap in GLLB-SC, by GPAW, on the structure that r²SCAN+rVV10 gave: 3.81 eV, direct, at Γ.", "The Kohn–Sham levels lie 2.68 eV apart, and the derivative discontinuity raises the empty ones by 1.13 eV.", "Band gap in r²SCAN+rVV10 itself, by our DFT code in the ground state: 2.66 eV, indirect, from Γ to the zone-boundary point k = (0, 1, 0). Here k is in the reciprocal axes of the conventional cell."]}, "run_times": {"this_calculation": ["GPAW, GLLB-SC ground state and band-edge search (12 atoms, 24 k-points): 4.3 min on 16 vCPUs (Intel Xeon)."]}}